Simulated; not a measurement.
{"formula": "TlV3O8", "space_group": "P2_1/m", "property": "band gap", "method": {"name": "HSE06, without phonons or spin–orbit coupling, but for the values that name the coupling", "program": "dft", "known_error": "In our tests on 25 oxides of early transition metals to which it gave 2 to 4 eV, HSE06 missed the measured gap, mostly an edge of absorption, by 0.4 eV on average, and was usually too wide."}, "notes": ["The change that spin–orbit coupling makes to the gap is from HSE06 made self-consistent with it.", "Coordinates of k are in the reciprocal axes of the conventional cell."], "caution": "The crystal's structure or ground state is in some doubt; see the notes after the results.", "structure": {"cell": {"a": 5.016, "b": 8.409, "c": 7.85, "beta": 98.09}, "sites": [["Tl", "2e", 0.0274, 0.25, 0.4418], ["V", "2e", 0.0746, 0.25, 0.9291], ["V", "4f", 0.4442, 0.5544, 0.1838], ["O", "2e", 0.4114, 0.25, 0.7454], ["O", "2e", 0.8896, 0.25, 0.0777], ["O", "4f", 0.1207, 0.6005, 0.2262], ["O", "4f", 0.3185, 0.0879, 0.9946], ["O", "4f", 0.4232, 0.5634, 0.6688]], "relaxed_in": "r²SCAN", "starting_structure": "a measured one from the Crystallography Open Database"}, "values": {"band_gap_eV": 2.86, "gap_type": "direct", "valence_top_at": "zone-boundary point k = (0.5, 0, −0.5)", "conduction_bottom_at": "zone-boundary point k = (0.5, 0, −0.5)", "least_direct_gap_eV": 2.86, "band_gap_with_spin_orbit_eV": 2.86, "least_direct_gap_with_spin_orbit_eV": 2.86}, "ground_state": {"method": "r²SCAN", "program": "dft", "energy_above_hull_meV_per_atom": 0, "band_gap_eV": 1.98, "band_gap_with_spin_orbit_eV": 1.97, "magnetic_order": "none"}, "notes_on_the_results": {"notes": ["The remaining notes are on the crystal's structure and ground state.", "Learned potentials relaxed some other structures of this formula and put them higher, and DFT didn't calculate them, so one may still be lower."]}, "run_times": {"this_property": ["HSE06 single point with band energies (24 atoms, 36 k-points, bands at 6 k-points): 50 s on 16 vCPUs (AMD EPYC).", "HSE06 single point (24 atoms, 12 k-points): 9 s on 16 vCPUs (AMD EPYC).", "HSE06+SOC single point (24 atoms, 12 k-points): 86 s on 16 vCPUs (AMD EPYC).", "Together these used 39 vCPU-minutes."]}}